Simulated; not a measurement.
{"material": "I-4 Ni₃P(100) on P2₁/c Co₂Al₉(001)", "family": "joints between two conductors", "design": {"substrate": "Co2Al9", "film": "Ni3P", "fit": 1}, "method": "One abrupt interface between two stoichiometric slabs in vacuum, at 0 K, with the film strained to the substrate. Indices are on the axes of each space group's standard setting. Each crystal was relaxed beforehand in r²SCAN+rVV10 in VASP. The learned potential PET-MAD ranked its faces and endings, and with D3 chose the arrangement, and but for magnetic metals and some other magnets set the film's thinning and inner displacements and each slab's far face, which DFT holds as they are. r²SCAN+rVV10 in our DFT code (PAW, 480 eV, dipole correction) relaxed up to 6 Å on each side of the interface, and the same atoms of each slab alone, for up to three pairs of endings. The values are those of the pair with the highest work of separation less the cost of its two cuts, which is the potential's less what the bare slabs gain in DFT.", "check_against_measurements": {"summary": "The works were compared with published values for 30 pairs. The 6 pairs of solid elements, whose values rest on estimated surface energies, were 0.27 J/m² off (root mean square), but the 24 of a metal on a carbide, nitride or boride, mostly measured as liquid drops and then raised by 28% (the median by which the solid metals' calculated surface energies exceed their liquids' measured surface tensions), were 1.3 J/m² too high on average, and their differences hardly beat predicting none (1.15 against 1.26 J/m²). The work functions of 41 faces, nearly all of elements, were 0.31 eV off, and 0.11 eV too low on average. Works between other compounds, and the distance, are unchecked. About a fifth of the library was added after this comparison: most of its magnets, ordered alloys and semimetals, every crystal of over 24 atoms, and those with Pr, Nd or a noble gas.", "properties": {"work of separation": {"bar": "missed, with an error in a change of 1.18 J/m², against a bar of 0.45 and 1.44 for predicting no change", "least_change_taken_as_resolved": "1.45 J/m²"}, "contact potential": {"bar": "missed, with an error in a change of 0.41 eV, against a bar of 0.30 and 0.82 for predicting no change", "least_change_taken_as_resolved": "0.45 eV"}}}, "warnings": ["Nothing tests how far the two crystals would react in time, or whether this interface could be grown. Other faces, endings or oxygen contents can give very different values."], "caution": "Some of these results are doubtful; see the notes after them.", "substrate": {"formula": "Co2Al9", "space_group": "P2_1/c", "lattice_lengths_A": [6.127, 6.216, 8.448], "face": "(001)", "cells_in_the_ending": 1, "outer_planes_before_relaxing": "Co, Al₂ at 0.5 Å, Al₂ at 0.9 Å, Co at 1.4 Å", "on_the_relaxed_bare_face": "each element's outermost atom lies at a depth of 0.0 Å for Co and 0.0 Å for Al", "bare_work_function_eV": 4.4}, "film": {"formula": "Ni3P", "space_group": "I-4", "lattice_lengths_A": [8.844, 8.844, 4.317], "face": "(100)", "cells_in_the_ending": 1, "outer_planes_before_relaxing": "Ni₂, NiP at 0.7 Å, NiP at 1.3 Å, Ni₂ at 1.9 Å (the cut goes through a plane of Ni₃, and leaves it partly filled, with Ni₂)", "on_the_relaxed_bare_face": "each element's outermost atom lies at a depth of 0.0 Å for Ni and 0.4 Å for P", "note": "The lattice lengths are the unstrained crystal's, and the bare levels the strained film's.", "bare_work_function_eV": 4.74}, "fit": "2 cells of Ni₃P(100) on 2 of Co₂Al₉(001), with [010] along [110], in 76.2 Å² and 162 atoms; the film is strained by +1.3% and −1.5% in the plane and +0.4% along its normal", "values": {"work_of_separation_J_per_m2": 3.58, "shortest_distance_across_A": 2.18, "contact_potential_eV": 0.34}, "standard_errors": {"work_of_separation_J_per_m2": 0.1, "contact_potential_eV": 0.05, "shortest_distance_across_A": 0.02}, "definitions": {"work_of_separation_J_per_m2": "The energy to part the interface into two relaxed slabs, with the film still strained.", "shortest_distance_across_A": "The shortest distance between an atom of the substrate and one of the film.", "contact_potential_eV": "The film's work function less the substrate's, on the bare faces that join.", "standard_errors": "Rough allowances for tied endings, a field in a slab, charge in r²SCAN's bands or a semimetal's gap on the k-mesh. They aren't statistical, and leave out the method's own error."}, "search": ["the learned potential PET-MAD, with D3's dispersion, relaxed 120 placings of 6 pairs of endings, and has a work of separation of 3.84 J/m² for this one", "Co₂Al₉ ends, before relaxing and in one cell of its face, in Co, Al₂ at 0.5 Å, Al₂ at 0.9 Å, Co at 1.4 Å", "Ni₃P ends, before relaxing and in one cell of its face, in Ni₂, NiP at 0.7 Å, NiP at 1.3 Å, Ni₂ at 1.9 Å (the cut goes through a plane of Ni₃, and leaves it partly filled, with Ni₂)"], "other_endings": ["in the same DFT with Ni₃P ending in Ni, NiP at 0.4 Å, Ni at 0.7 Å, NiP at 1.3 Å (the cut goes through a plane of Ni₂, and leaves it partly filled, with Ni), which ranks 0.05 J/m² behind: contact potential +0.39 eV and work of separation 3.53 J/m², with a bare work function of 4.79 eV for Ni₃P and P–Co nearest across (its joined cell's furthest atom, of Ni, moved 1.68 Å; less sure, for a rearranged joined cell)", "in the same DFT with Ni₃P ending in NiP, Ni at 0.4 Å, Ni₂ at 0.8 Å, Ni at 1.2 Å, which ranks 0.10 J/m² behind: contact potential +0.44 eV and work of separation 3.38 J/m², with a bare work function of 4.84 eV for Ni₃P and P–Co nearest across (its joined cell's furthest atom, of Al, moved 1.20 Å; less sure, for a rearranged joined cell)", "another pair of endings ties with the first, in this ranking or in the potential's alone, so its values could have come first"], "bonding": "shortest distance across 2.18 Å (P–Co, the film's atom first); contacts within 1.17 times their covalent radii and 0.7 Å of both atoms' shortest: P–Co 3.9 per nm² at 2.18–2.40 Å, Ni–Al 30.2 per nm² at 2.25–2.80 Å, P–Al 3.9 per nm² at 2.45–2.49 Å, Ni–Co 11.8 per nm² at 2.52–2.86 Å", "structure": {"cell_A": [[6.127, 6.216, 0.0], [-6.127, 6.216, 0.0], [0.0, 0.0, 38.4]], "symbols": "Al Al Al Al Al Co Al Al Al Al Co Al Al Al Al Al Co Al Al Al Al Co Al Al Al Al Al Co Al Al Al Al Co Al Al Al Al Al Co Al Al Al Al Co Al Al Al Al Al Co Al Al Al Al Co Al Al Al Al Al Co Al Al Al Al Co Ni Ni P Ni Ni P Ni Ni Ni Ni P Ni Ni P Ni Ni Ni Ni P Ni Ni P Ni Ni Ni Ni P Ni Ni P Ni Ni Ni Ni P Ni Ni P Ni Ni Ni Ni P Ni Ni P Ni Ni Ni Ni P Ni Ni P Ni Ni Ni Ni P Ni Ni P Ni Ni Ni Ni P Ni Ni P Ni Ni Ni Ni P Ni Ni P Ni Ni Ni Ni P Ni Ni P Ni Ni Ni Ni P Ni Ni P Ni Ni", "substrate_atoms": 66, "positions_from_the_learned_potential_A": [[-0.08, 0.47, 6.93], [-3.65, 7.98, 7.04], [-1.37, 9.28, 7.01], [1.15, 4.34, 7.11], [3.62, 5.47, 7.49], [0.54, 2.36, 8.32], [-1.59, 7.57, 9.06], [-4.65, 6.44, 9.1], [2.64, 3.35, 9.26], [-0.48, 10.64, 9.28], [3.58, 5.49, 9.91], [0.48, 2.41, 10.86], [-3.18, 7.43, 11.27], [-0.78, 6.21, 11.27], [1.63, 4.99, 11.32], [-2.05, 10.03, 11.61], [-5.15, 6.95, 12.65], [-1.11, 8.0, 13.26], [2.01, 2.87, 13.13], [3.18, 5.96, 13.5], [0.07, 11.15, 13.59], [-2.01, 10.06, 14.21], [0.79, 1.08, 15.04], [-2.85, 8.08, 15.43], [-0.1, 9.28, 15.49], [2.02, 4.26, 15.33], [4.84, 5.63, 15.81], [1.43, 2.63, 16.97], [-0.96, 7.46, 17.3], [-4.51, 6.27, 17.48], [-2.29, 9.85, 17.23], [0.66, 5.37, 17.39], [-0.79, 11.6, 18.27], [-0.08, 6.68, 6.93], [2.48, 7.98, 7.04], [-1.37, 3.06, 7.01], [1.15, 10.55, 7.11], [-2.51, 5.47, 7.49], [0.54, 8.57, 8.32], [4.54, 7.57, 9.06], [1.47, 6.44, 9.1], [2.64, 9.56, 9.26], [-0.48, 4.42, 9.28], [-2.55, 5.49, 9.91], [0.48, 8.63, 10.86], [2.95, 7.43, 11.27], [5.35, 6.21, 11.27], [-4.5, 4.99, 11.32], [-2.05, 3.81, 11.61], [0.98, 6.95, 12.65], [-1.1, 1.86, 13.2], [1.92, 9.09, 13.28], [-3.22, 5.91, 13.5], [0.02, 4.75, 13.48], [-2.11, 3.83, 14.08], [0.95, 6.8, 14.96], [3.45, 7.95, 15.44], [-0.67, 3.45, 15.97], [-3.75, 4.15, 15.85], [-1.64, 5.77, 15.45], [1.49, 7.98, 16.85], [-0.64, 1.39, 17.51], [3.09, 6.37, 18.16], [-2.95, 3.09, 18.18], [0.5, 9.54, 18.2], [-2.25, 5.36, 17.72], [-2.15, 7.56, 31.47], [1.35, 1.58, 31.26], [-0.09, 7.86, 31.33], [-1.22, 9.94, 31.05], [0.51, 11.73, 30.51], [-3.68, 4.43, 30.57], [2.72, 2.95, 30.06], [-3.21, 6.42, 29.79], [1.1, 9.05, 29.88], [-1.22, 8.29, 29.26], [-0.56, 10.48, 29.01], [0.88, 1.2, 28.84], [-4.65, 4.82, 28.33], [-1.53, 6.39, 28.27], [0.63, 7.15, 27.91], [-3.14, 7.85, 27.6], [2.38, 8.97, 27.45], [-0.21, 9.34, 27.13], [-4.79, 6.43, 26.85], [-2.78, 5.4, 26.68], [-1.1, 7.09, 26.13], [-2.14, 9.12, 26.01], [1.14, 10.72, 25.74], [1.46, 8.04, 25.44], [-3.5, 7.44, 25.23], [-2.83, 3.65, 24.94], [-2.1, 5.79, 24.54], [-0.59, 9.0, 24.48], [3.0, 3.32, 23.94], [0.03, 11.06, 23.89], [-3.99, 5.57, 23.5], [1.48, 9.39, 23.21], [-2.21, 7.43, 22.98], [1.31, 1.54, 22.72], [-0.19, 8.02, 22.43], [-1.24, 10.07, 22.29], [0.47, 11.78, 21.69], [-3.63, 4.5, 21.59], [2.57, 2.92, 21.31], [-3.21, 6.58, 20.95], [1.08, 9.08, 20.8], [-1.27, 8.36, 20.46], [-0.53, 10.54, 20.17], [0.77, 1.16, 19.7], [-4.51, 4.95, 19.49], [-1.52, 6.39, 19.49], [0.63, 7.1, 19.08], [-3.02, 7.85, 18.63], [0.91, 4.46, 31.47], [-1.71, 4.69, 31.26], [2.97, 4.75, 31.33], [1.84, 6.83, 31.05], [3.57, 8.62, 30.51], [-0.61, 1.32, 30.57], [-0.34, 6.06, 30.06], [-0.14, 3.31, 29.79], [4.16, 5.95, 29.88], [1.84, 5.18, 29.26], [2.51, 7.37, 29.01], [-2.18, 4.31, 28.84], [-1.59, 1.72, 28.33], [1.53, 3.28, 28.27], [3.7, 4.04, 27.91], [-0.07, 4.74, 27.6], [5.44, 5.86, 27.45], [2.85, 6.23, 27.13], [-1.73, 3.33, 26.85], [0.28, 2.29, 26.68], [1.96, 3.98, 26.13], [0.93, 6.01, 26.01], [4.21, 7.61, 25.74], [4.52, 4.94, 25.44], [-0.44, 4.33, 25.23], [0.24, 0.54, 24.94], [0.96, 2.69, 24.54], [2.48, 5.89, 24.48], [-0.06, 6.44, 23.96], [3.09, 7.95, 23.9], [-0.93, 2.46, 23.49], [4.55, 6.27, 23.21], [0.84, 4.33, 22.98], [-1.72, 4.67, 22.71], [2.85, 4.86, 22.39], [1.82, 6.91, 22.34], [3.48, 8.68, 21.76], [-0.56, 1.34, 21.57], [-0.4, 6.09, 21.32], [-0.03, 3.34, 20.94], [4.13, 5.9, 20.86], [1.66, 5.19, 20.42], [2.43, 7.36, 20.29], [-2.06, 4.38, 20.1], [-1.68, 1.71, 19.61], [1.55, 3.17, 19.29], [3.54, 4.05, 19.42], [-0.45, 3.57, 18.44]], "relaxed_positions_A": [[-0.08, 0.47, 6.93], [-3.65, 7.98, 7.04], [-1.37, 9.28, 7.01], [1.15, 4.34, 7.11], [3.62, 5.47, 7.49], [0.54, 2.36, 8.32], [-1.59, 7.57, 9.06], [-4.65, 6.44, 9.1], [2.64, 3.35, 9.26], [-0.48, 10.64, 9.28], [3.58, 5.49, 9.91], [0.48, 2.41, 10.86], [-3.18, 7.43, 11.27], [-0.78, 6.21, 11.27], [1.63, 4.99, 11.32], [-2.05, 10.03, 11.61], [-5.15, 6.95, 12.65], [-1.12, 7.99, 13.27], [2.0, 2.88, 13.14], [3.18, 5.97, 13.5], [0.09, 11.13, 13.6], [-2.0, 10.07, 14.25], [0.83, 1.08, 15.04], [-2.84, 8.09, 15.47], [-0.1, 9.25, 15.5], [1.99, 4.25, 15.33], [4.92, 5.63, 15.84], [1.42, 2.63, 16.99], [-0.96, 7.45, 17.35], [-4.55, 6.27, 17.51], [-2.29, 9.88, 17.23], [0.72, 5.35, 17.47], [-0.79, 11.59, 18.29], [-0.08, 6.68, 6.93], [2.48, 7.98, 7.04], [-1.37, 3.06, 7.01], [1.15, 10.55, 7.11], [-2.51, 5.47, 7.49], [0.54, 8.57, 8.32], [4.54, 7.57, 9.06], [1.47, 6.44, 9.1], [2.64, 9.56, 9.26], [-0.48, 4.42, 9.28], [-2.55, 5.49, 9.91], [0.48, 8.63, 10.86], [2.95, 7.43, 11.27], [5.35, 6.21, 11.27], [-4.5, 4.99, 11.32], [-2.05, 3.81, 11.61], [0.98, 6.95, 12.65], [-1.1, 1.84, 13.24], [1.93, 9.08, 13.31], [-3.19, 5.93, 13.5], [0.02, 4.74, 13.49], [-2.11, 3.82, 14.09], [0.96, 6.79, 14.97], [3.46, 7.96, 15.48], [-0.64, 3.44, 15.98], [-3.78, 4.16, 15.85], [-1.63, 5.75, 15.48], [1.48, 7.93, 16.9], [-0.67, 1.4, 17.54], [3.11, 6.36, 18.23], [-2.95, 3.08, 18.18], [0.5, 9.55, 18.22], [-2.32, 5.38, 17.75], [-2.16, 7.57, 31.53], [1.35, 1.59, 31.32], [-0.1, 7.87, 31.39], [-1.22, 9.94, 31.11], [0.5, 11.73, 30.57], [-3.68, 4.44, 30.63], [2.72, 2.95, 30.13], [-3.21, 6.43, 29.85], [1.09, 9.06, 29.94], [-1.22, 8.3, 29.32], [-0.56, 10.48, 29.07], [0.88, 1.21, 28.9], [-4.65, 4.83, 28.39], [-1.53, 6.39, 28.34], [0.63, 7.15, 27.98], [-3.14, 7.85, 27.67], [2.38, 8.97, 27.51], [-0.22, 9.35, 27.19], [-4.79, 6.44, 26.91], [-2.78, 5.41, 26.75], [-1.1, 7.1, 26.19], [-2.14, 9.12, 26.07], [1.14, 10.72, 25.8], [1.45, 8.05, 25.5], [-3.51, 7.44, 25.29], [-2.83, 3.66, 25.01], [-2.1, 5.8, 24.6], [-0.59, 9.0, 24.54], [2.99, 3.31, 23.99], [0.02, 11.07, 23.95], [-4.01, 5.58, 23.55], [1.47, 9.39, 23.26], [-2.22, 7.43, 23.03], [1.32, 1.54, 22.78], [-0.21, 8.01, 22.48], [-1.23, 10.07, 22.35], [0.45, 11.79, 21.71], [-3.64, 4.53, 21.64], [2.56, 2.94, 21.34], [-3.23, 6.59, 20.97], [1.05, 9.13, 20.86], [-1.3, 8.35, 20.54], [-0.57, 10.53, 20.2], [0.76, 1.2, 19.69], [-4.53, 4.97, 19.52], [-1.54, 6.39, 19.52], [0.61, 7.13, 19.14], [-3.03, 7.86, 18.65], [0.91, 4.46, 31.53], [-1.72, 4.7, 31.32], [2.97, 4.76, 31.39], [1.84, 6.84, 31.11], [3.57, 8.62, 30.57], [-0.61, 1.33, 30.63], [-0.34, 6.06, 30.13], [-0.15, 3.32, 29.85], [4.16, 5.95, 29.94], [1.84, 5.19, 29.32], [2.5, 7.38, 29.07], [-2.19, 4.31, 28.9], [-1.59, 1.72, 28.39], [1.53, 3.28, 28.34], [3.69, 4.05, 27.98], [-0.08, 4.75, 27.67], [5.44, 5.86, 27.51], [2.85, 6.24, 27.19], [-1.73, 3.33, 26.91], [0.28, 2.3, 26.75], [1.96, 3.99, 26.19], [0.92, 6.01, 26.07], [4.2, 7.62, 25.8], [4.52, 4.94, 25.5], [-0.44, 4.34, 25.29], [0.23, 0.55, 25.01], [0.96, 2.69, 24.6], [2.47, 5.9, 24.54], [-0.07, 6.43, 24.0], [3.09, 7.96, 23.96], [-0.92, 2.47, 23.52], [4.55, 6.28, 23.26], [0.84, 4.32, 23.02], [-1.73, 4.67, 22.78], [2.86, 4.87, 22.45], [1.81, 6.93, 22.41], [3.46, 8.71, 21.8], [-0.54, 1.35, 21.6], [-0.42, 6.08, 21.37], [-0.06, 3.35, 20.97], [4.13, 5.9, 20.9], [1.68, 5.22, 20.51], [2.41, 7.39, 20.35], [-2.1, 4.38, 20.12], [-1.7, 1.73, 19.66], [1.5, 3.22, 19.31], [3.52, 4.04, 19.42], [-0.49, 3.58, 18.45]], "largest_force_eV_per_A": 0.019}, "notes_on_the_results": {"warnings": ["The joined cell has rearranged, moving an atom of Al in Co₂Al₉ by 1.2 Å and an atom of Ni in Ni₃P by 1.3 Å, and another search could end elsewhere."]}, "run_times": ["structure search with the learned potential PET-MAD and D3 (162 atoms): 526 s on 16 vCPUs (Intel Xeon).", "r²SCAN+rVV10 relaxation of a slab in our DFT code, 7 runs (66 to 162 atoms): 59 to 458 s each on 16 vCPUs (Intel Xeon).", "r²SCAN+rVV10 single point of a slab in our DFT code, 7 runs (66 to 162 atoms): 64 to 815 s each on 16 vCPUs (Intel Xeon)."]}